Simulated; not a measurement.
{"formula": "CsTlOsO4", "space_group": "I-4", "property": "relaxed structure and formation energy", "method": {"name": "r²SCAN+rVV10", "program": "our DFT code"}, "notes": ["A learned potential took the relaxation's first steps, and DFT finished it. No distortion of lower symmetry was looked for, except any that an order of spins or orbitals brings, so the crystal may be unstable against one.", "The values with spin–orbit coupling rest on a further run, with no atom moved. All the others leave it out. In our tests on six compounds, our DFT code and VASP differed by 0.01 eV per atom on average in the coupling's effect on the formation energy.", "The hull is built from a list of measured and predicted phases of these elements, in the same method. Most of those were relaxed by a learned potential and then loosely by DFT, which in a few left the potential's cell as it was.", "In our tests the cohesive energies of 22 transition metals missed by 0.4 eV per atom on average, and a compound carries its elements' errors in proportion.", "Without spin–orbit coupling, which lowers free atoms of Tl, Pb, Bi and Po, the cohesive energy is too high.", "The formation energy is relative to bcc Cs, hcp Tl, hcp Os and O₂ molecules.", "Our list of phases has no other structure of this formula, so none was compared.", "The gap in r²SCAN+rVV10 is typically 20 to 30% too narrow, by our tests."], "structure": {"cell": {"a": 6.604, "c": 8.042}, "sites": [["Cs", "2a", 0, 0, 0], ["Tl", "2b", 0, 0, 0.5], ["Os", "2c", 0, 0.5, 0.25], ["O", "8g", 0.1599, 0.2994, 0.3165]], "relaxed_in": "r²SCAN+rVV10", "before_relaxation": {"source": "a calculated one from the Alexandria database", "space_group": "I-4", "cell": {"a": 6.736, "c": 8.495}, "sites": [["Cs", "2a", 0, 0, 0], ["Tl", "2b", 0, 0, 0.5], ["Os", "2c", 0, 0.5, 0.25], ["O", "8g", 0.1546, 0.2992, 0.3174]]}}, "values": {"formation_energy_eV_per_atom": -1.172, "energy_above_hull_meV_per_atom": 139, "cohesive_energy_eV_per_atom": 4.48, "band_gap_eV": 1.55, "gap_is_direct": true, "least_direct_gap_eV": 1.55, "density_g_per_cm3": 5.6, "volume_Å3_per_atom": 25.05, "magnetic_order": "none", "formation_energy_with_spin_orbit_eV_per_atom": -1.15, "band_gap_with_spin_orbit_eV": 1.5, "least_direct_gap_with_spin_orbit_eV": 1.5, "dimensions_of_bonding": 3, "is_polar": false, "nearest_neighbours_Å": {"Os–O": 1.78, "Tl–O": 2.68, "Cs–O": 3.0}, "neighbours": {"Cs": "8 O (4 at 3.00 and 4 at 3.39 Å)", "Tl": "4 O at 2.68 Å [TlO₄ tetrahedron]", "Os": "4 O at 1.78 Å [OsO₄, with angles of 95 and 145°]", "O": "1 Os at 1.78 Å, 1 Tl at 2.68 Å and 2 Cs at 3.00 and 3.39 Å"}, "shortest_distances_of_other_pairs_Å": {"Cs–Os": 3.87, "Tl–Os": 3.87}, "lowest_mixture_of_other_formulas": [{"formula": "Tl8Os8O25", "space_group": "P1", "share_of_atoms": 0.423, "formation_energy_eV_per_atom": -1.11, "structure_is_by_analogy": true}, {"formula": "Cs3OsO5", "space_group": "Cmcm", "share_of_atoms": 0.418, "formation_energy_eV_per_atom": -1.639, "structure_is_by_analogy": true}, {"formula": "Tl5OsO6", "space_group": "C2/m", "share_of_atoms": 0.145, "formation_energy_eV_per_atom": -0.931, "structure_is_from": "Alexandria"}, {"formula": "Cs2OsO5", "space_group": "P6_3/m", "share_of_atoms": 0.014, "formation_energy_eV_per_atom": -1.543, "structure_is_by_analogy": true}], "energy_above_that_mixture_meV_per_atom": 139}, "notes_on_the_results": {"notes": ["Through its 4 O, Tl shares corners with 4 Os. Through its 4 O, Os shares corners with 4 Tl. That count leaves out Cs.", "No moments survive from a start with parallel spins.", "The band gap is direct, at Γ."], "on_the_method": {"known_error": "On compounds with a large volume per atom in our tests, it missed measured formation enthalpies by 0.06 eV per atom and volumes by 1.7% on average. Its competing phases and elements may have used any of our builds. Put on one zero, their energies agreed within 0.13 meV per atom in nine of ten, but about one magnetic run in fifty ended in another state."}}, "run_times": {"relaxation_and_ground_state": ["The learned potential PET-MAD, first guess at the structure, which DFT may not use (7 atoms): 12 s on 4 vCPUs (AMD EPYC).", "Our DFT code, r²SCAN+rVV10 single point, 3 runs (7 atoms): from 4 s (45 k-points) to 16 s (6×6×6 k-mesh) on 4 vCPUs, summing to 29 s.", "Our DFT code, r²SCAN+rVV10 relaxation (7 atoms, 4×4×4 k-mesh, 5 steps): 11 s on 4 vCPUs (Intel Xeon).", "Our DFT code, r²SCAN+rVV10 single point with band energies, 2 runs (7 atoms, 4×4×4 k-mesh): 5 s (bands at 3 k-points) and 24 s (bands at 75 k-points) on 4 vCPUs.", "Our DFT code, r²SCAN+rVV10+SOC single point with band energies (7 atoms, 45 k-points, bands at 9 k-points): 17 s on 4 vCPUs (Intel Xeon).", "Together these used 6.5 vCPU-minutes."]}}